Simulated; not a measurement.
{"formula": "Mg2(BO3)F", "space_group": "R-3c", "property": "effective masses", "method": {"name": "r²SCAN without spin–orbit coupling or phonons, as the bare bands' conductivity masses, averaged over each edge's carriers at 300 K", "program": "The DFT code and BoltzTraP2 26.3.1", "known_error": "We have no test on bands as narrow as its holes', whose masses depend strongly on the functional, and whose real carriers often hop as small polarons, while in our tests the electrons' masses of 12 semiconductors were 8% off HSE06's."}, "notes": ["A carrier's mass is the harmonic mean over directions.", "The distance to the next band is the least at one k-point, among the states within 0.1 eV of the edge.", "Values are capped at 50 mₑ. A heavier mass is only rough, and the interpolation's noise can make it far too light.", "Coordinates of k are in the reciprocal axes of the conventional cell.", "The remaining notes are on the crystal's structure and ground state.", "The gap in r²SCAN is typically 20 to 30% too narrow, by our tests."], "values": {"electron_mass_mₑ": 0.62, "electron_masses_by_direction_mₑ": {"in the ab plane": 0.65, "along c": 0.57}, "electron_density_of_states_mass_mₑ": 0.62, "effective_density_of_conduction_states_at_300_K_per_cm3": 1.2e+19, "conduction_bottom_at": "Γ", "distance_to_the_next_conduction_band_eV": 1.56, "hole_mass_mₑ": 4.6, "hole_masses_by_direction_mₑ": {"in the ab plane": 3.0, "along c": "over 50"}, "hole_density_of_states_mass_mₑ": 14, "effective_density_of_valence_states_at_300_K_per_cm3": 1.3e+21, "valence_top_at": "near k = (0.33, 0.33, 0)", "distance_to_the_next_valence_band_eV": 0.0}, "structure": {"cell": {"a": 4.969, "c": 31.071}, "sites": [["Mg", "12c", 0, 0, 0.0601], ["B", "6a", 0, 0, 0.25], ["O", "18e", 0.277, 0, 0.25], ["F", "6b", 0, 0, 0]], "relaxed_in": "r²SCAN", "starting_structure": "a calculated one from the Open Quantum Materials Database"}, "ground_state": {"method": "r²SCAN", "program": "dft", "energy_above_hull_meV_per_atom": 103, "magnetic_order": "none"}, "notes_on_the_results": {"notes": ["Holes, whose edge lies at a point near k = (0.33, 0.33, 0): 3.04 mₑ in the ab plane and 15000 along c, with a harmonic mean of 4.56. Their density-of-states mass, with all bands and valleys, is 13.7 mₑ. Two bands meet at the edge, to within 5 meV.", "The remaining notes are on the crystal's structure and ground state.", "Another structure of this formula, a measured one (COD 1511118) in space group Pnma, lies 99 meV per atom below the crystal."]}, "run_times": {"this_property": ["r²SCAN single point with band energies, 3 runs (14 atoms, 49 k-points): from 7 s (bands at 1 k-point) to 13 s (bands at 51 k-points) on 4 vCPUs (AMD EPYC), summing to 33 s.", "r²SCAN single point with band energies, 3 runs (14 atoms, 49 k-points): from 10 s (bands at 194 k-points) to 14 s (bands at 320 k-points) on 16 vCPUs (AMD EPYC), summing to 34 s.", "BoltzTraP2, band interpolation and Boltzmann transport (14 atoms, 5 bands, 247 irreducible k-points): 6 s on 4 vCPUs (AMD EPYC).", "Together these used 12 vCPU-minutes."]}}